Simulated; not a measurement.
{"conductor": "MoP (WC type)", "boundary": "(30-31) twin boundary", "disorientation_deg": 32, "series": ["The resistance of grain boundaries in MoP (WC type): twins by 180° on planes through [1-210]", "The resistance of grain boundaries in MoP (WC type): twins by 180° about the boundary's normal", "The resistance of the (30-31) twin boundary in WC type conductors"], "method": "Landauer transmission at zero bias between two semi-infinite perfect crystals, from plane-wave PAW DFT in our DFT code, in r²SCAN, PBEsol and LAK (the meta-GGA of Lebeda, Aschebrock and Kümmel), all on one structure. The junction's potential comes from a slab of 108 atoms, with about 15 Å or more of each crystal, k-points that span 57 Å or more, Fermi–Dirac occupations at 300 K and no search for lower electronic states. Each crystal's potential comes from a bulk run of its own. The plane waves fade out smoothly around 450 eV in r²SCAN, 300 eV in PBEsol and 570 eV in LAK. The conductance per area, G, is averaged over the electrons' energies at 300 K, with the atoms at rest, and is summed over 480 inequivalent k-points in r²SCAN, which the program refined. With G₁ and G₂ the perfect crystals' ballistic conductances, the specific resistance is 1/G − (1/G₁ + 1/G₂)/2, a formula that takes the arriving electrons' directions to be randomised. 1 fΩ m² is 10⁻¹⁵ Ω m². In r²SCAN, PBEsol and LAK we left out the program's second self-consistent run, at 300 K and on refined k-points.", "structure_found_by": "The clean boundary is flat, ordered and at 0 K. 5,116 trials on interatomic potentials, ranked by the learned potential PET-MAD, proposed its forms, at the crystal's own composition. r²SCAN relaxed the best in a periodic bicrystal, whose boundaries are about 13 Å apart, and this is the lowest that ended soundly, or the simplest that ties with it. It was then set between two perfect crystals at r²SCAN's lattice, which were held at the offset of that bicrystal's grains, and r²SCAN relaxed the 19 Å between them again, in a slab with about 7 Å or more of each.", "tests": "On 15 ordered grain boundaries in 11 conductors, 25 Å of each crystal in the slab changed the resistance by at most 0.5%. Relaxing a region about 10 Å thicker around each of those boundaries changed its resistance by at most 2%. As a second code, SIESTA with TBtrans repeated 200 of our smaller ordered boundaries in PBEsol, on the same structures and by the same formula. Of those, 95 had a guest, and 183 were drawn at random. It gave no result on 2 more. Our DFT code's whole resistance differed from SIESTA's by a median 1.3%, and by at most 20%.", "lab_check": "We found no usable measurement of the resistance of a boundary or fault in such a compound. On elemental metals' clean boundaries this method missed its lab check, as in earlier studies, since real polycrystals resisted up to several times as much.", "results": {"r²SCAN": {"specific_resistance_fOhm_m2": 3.02, "conductance_per_fOhm_m2": 0.2157, "perfect_crystal's_ballistic_conductance_per_fOhm_m2": 0.617, "percent_of_channels_reflected": 65.0, "program's_estimate_of_the_k_sum's_error_in_the_conductance_percent": 0.7}, "PBEsol": {"specific_resistance_fOhm_m2": 2.8, "conductance_per_fOhm_m2": 0.2286, "perfect_crystal's_ballistic_conductance_per_fOhm_m2": 0.635, "percent_of_channels_reflected": 64.0, "program's_estimate_of_the_k_sum's_error_in_the_conductance_percent": 0.8}, "LAK": {"specific_resistance_fOhm_m2": 3.26, "conductance_per_fOhm_m2": 0.2031, "perfect_crystal's_ballistic_conductance_per_fOhm_m2": 0.602, "percent_of_channels_reflected": 66.3, "program's_estimate_of_the_k_sum's_error_in_the_conductance_percent": 0.7}}, "range_across_methods_as_percent_of_their_mean": 15.3, "resistivity_that_one_such_boundary_across_a_line_every_10_nm_would_add_uOhm_cm": {"r²SCAN": 30.2, "PBEsol": 28.0, "LAK": 32.6}, "copper_calculated_likewise": {"boundary": "Σ5 (210)[001] symmetric tilt boundary", "specific_resistance_fOhm_m2": {"r²SCAN": 0.142, "PBEsol": 0.14, "LAK": 0.146}, "this_boundary's_over_that": {"r²SCAN": 21, "PBEsol": 20, "LAK": 22}}, "the_boundary": {"about": "In r²SCAN, for the clean boundary in the periodic bicrystal. A bond joins unlike atoms within 3.07 Å. An atom is disturbed if its neighbours lie, as a root mean square, over a tenth of the shortest bond from their places in either grain.", "lattice_constants_A": [3.235, 3.235, 3.181], "energy_J_m2": 1.499, "excess_volume_A3_per_A2": 0.3, "repeat's_area_A2": 32.2, "the_boundary's_plane_is": "no mirror or glide plane", "disturbed_atoms_per_nm2": 49.7, "net_bonds_missing_per_nm2": 9.3, "shortest_distances_A": {"bicrystal": {"Mo–Mo": 2.95, "Mo–P": 2.38, "P–P": 2.12}, "bulk": {"Mo–Mo": 3.18, "Mo–P": 2.45, "P–P": 3.18}}}, "its_electrons": {"method": "r²SCAN", "percent_reflected_at_0.15_eV_below_the_Fermi_level_at_it_and_0.15_eV_above": [64, 65, 67], "least_and_most_Bader_charge_e": {"between_the_crystals": {"P": [-0.91, -0.52], "Mo": [0.71, 0.83]}, "in_the_lower_crystal": {"P": -0.81, "Mo": 0.81}}}, "structure": {"repeat_in_the_plane_A": [[3.2352, 0.0, 0.0], [-1.6176, 9.9467, 0.0]], "lower_crystal": {"fills_the_heights_below_A": 3.49, "vectors_A": [[-3.2352, 0.0, 0.0], [-1.6176, -9.9467, 0.0], [0.0, -3.0525, 0.8961]], "atoms_A": [["Mo", 0.809, 6.919, 5.059], ["P", -0.809, 5.656, 6.403]]}, "atoms_between_A": [["P", 0.809, 4.869, 3.715], ["Mo", 2.426, 0.027, 4.162], ["P", 0.809, 1.819, 4.612], ["Mo", 0.809, 6.916, 5.064], ["P", -0.809, 8.712, 5.499], ["Mo", 0.809, 3.859, 5.953], ["P", -0.809, 5.637, 6.416], ["Mo", 0.809, 0.824, 6.853], ["P", 2.426, 2.624, 7.33], ["Mo", -0.809, 7.713, 7.723], ["P", 0.809, 9.503, 8.168], ["Mo", 2.426, 4.654, 8.665], ["P", 0.809, 6.42, 9.005], ["Mo", 2.426, 1.61, 9.526], ["P", 0.809, 3.292, 10.249], ["Mo", 0.809, 8.416, 10.378], ["P", 0.809, 0.254, 10.836], ["Mo", 0.809, 5.468, 11.201], ["P", -0.809, 7.203, 11.769], ["Mo", 2.426, 3.209, 12.334], ["P", 0.809, 1.328, 12.667], ["P", 0.809, 4.789, 13.568], ["Mo", 0.809, 7.328, 13.571], ["Mo", 2.426, 0.749, 14.373], ["P", -0.809, 8.804, 14.693], ["Mo", 2.426, 3.832, 15.211], ["P", 0.809, 2.036, 15.69], ["Mo", -0.809, 6.88, 16.136], ["P", 0.809, 5.099, 16.557], ["Mo", -0.809, 9.907, 17.008], ["P", 0.809, 8.118, 17.46], ["Mo", 0.809, 3.032, 17.921], ["P", 2.426, 1.228, 18.341], ["Mo", 0.809, 6.071, 18.826], ["P", 2.426, 4.292, 19.254], ["Mo", 0.809, 9.13, 19.699], ["P", -0.809, 7.345, 20.153], ["Mo", 2.426, 2.235, 20.594], ["P", 0.809, 0.447, 21.043], ["Mo", -0.809, 5.289, 21.495], ["P", 0.809, 3.496, 21.94], ["Mo", -0.809, 8.342, 22.394]], "upper_crystal": {"fills_the_heights_above_A": 22.613, "vectors_A": [[3.2352, 0.0, 0.0], [1.6176, 9.9467, 0.0], [0.0, 3.0525, 0.8961]], "atoms_A": [["Mo", 0.809, 3.027, 17.909], ["P", 2.426, 4.29, 19.253]]}}, "run_times": ["r²SCAN relaxation between two leads, in our DFT code (74 atoms): 14 s on one H100.", "r²SCAN transmission in our DFT code (108 atoms): 99 s on one H100.", "PBEsol transmission in our DFT code (108 atoms): 65 s on one H100.", "LAK transmission in our DFT code (108 atoms): 101 s on one H100."]}